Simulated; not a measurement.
{"formula": "TiPdPt", "space_group": "Pnma", "property": "relaxed structure and formation energy", "method": {"name": "r²SCAN", "program": "our DFT code", "known_error": "On alloys and other crystals with few anions or none in our tests, it missed measured formation enthalpies by 0.05 eV per atom and volumes by 1.5% on average. Its competing phases and elements may have used any of our builds. Put on one zero, their energies agreed within 0.13 meV per atom in nine of ten, but about one magnetic run in fifty ended in another state."}, "notes": ["DFT took every step of the relaxation. No distortion of lower symmetry was looked for, except any that an order of spins or orbitals brings, so the crystal may be unstable against one.", "The values with spin–orbit coupling rest on a further run, with no atom moved. All the others leave it out. In our tests on six compounds, our DFT code and VASP differed by 0.01 eV per atom on average in the coupling's effect on the formation energy.", "The hull is built from a list of measured and predicted phases of these elements, in the same method. Most of those were relaxed by a learned potential and then loosely by DFT, which in a few left the potential's cell as it was.", "In our tests the cohesive energies of 22 transition metals missed by 0.4 eV per atom on average, and a compound carries its elements' errors in proportion.", "The states at the Fermi level are averaged over about 0.1 eV.", "The formation energy is relative to ω-Ti (lower in r²SCAN than its usual form), fcc Pd (ferromagnetic in r²SCAN, unlike the real metal; the moments lower that metal by about 10 meV per Pd atom) and fcc Pt.", "Our list of phases has no other structure of this formula, so none was compared."], "caution": "Some of these results are doubtful; see the notes after them.", "values": {"formation_energy_eV_per_atom": -0.838, "energy_above_hull_meV_per_atom": 20, "cohesive_energy_eV_per_atom": 5.66, "band_gap_eV": 0.0, "states_at_fermi_level_per_eV_per_atom": 0.56, "unenhanced_sommerfeld_coefficient_mJ_per_K2_per_mol_of_atoms": 1.32, "density_g_per_cm3": 12.73, "volume_Å3_per_atom": 15.19, "magnetic_order": "none", "formation_energy_with_spin_orbit_eV_per_atom": -0.827, "band_gap_with_spin_orbit_eV": 0.0, "states_at_fermi_level_with_spin_orbit_per_eV_per_atom": 0.56, "dimensions_of_bonding": 3, "is_polar": false, "nearest_neighbours_Å": {"Ti–Pd": 2.65, "Ti–Pt": 2.65}, "neighbours": {"Ti": "5 Pd (1 at 2.65, 2 at 2.73 and 2 at 2.82 Å), 5 Pt at 2.65 to 2.76 Å and 2 Ti at 3.08 Å [anticuboctahedron]", "Pd": "5 Ti (1 at 2.65, 2 at 2.73 and 2 at 2.82 Å), 5 Pt at 2.74 to 3.11 Å and 2 Pd at 2.76 Å [anticuboctahedron]", "Pt": "5 Ti at 2.65 to 2.76 Å, 5 Pd at 2.74 to 3.11 Å and 2 Pt at 2.79 Å [anticuboctahedron]"}, "lowest_mixture_of_other_formulas": [{"formula": "TiPd3", "space_group": "P6_3/mmc", "share_of_atoms": 0.444, "formation_energy_eV_per_atom": -0.658, "structure_is_from": "the Materials Project"}, {"formula": "Ti3Pt5", "space_group": "Ibam", "share_of_atoms": 0.444, "formation_energy_eV_per_atom": -1.021, "structure_is_from": "the Materials Project"}, {"formula": "TiPt", "space_group": "P2_1/m", "share_of_atoms": 0.111, "formation_energy_eV_per_atom": -1.005, "structure_is_by_analogy": true}], "energy_above_that_mixture_meV_per_atom": 20, "lower_form_from_a_second_start": {"space_group": "Pnma", "cell": {"a": 5.473, "b": 4.016, "c": 8.276}, "sites": [["Ti", "4c", 0.1628, 0.25, 0.1008], ["Pd", "4c", 0.0989, 0.25, 0.7613], ["Pt", "4c", 0.1619, 0.25, 0.4273]]}}, "structure": {"cell": {"a": 5.003, "b": 4.428, "c": 8.228}, "sites": [["Ti", "4c", 0.1706, 0.25, 0.1413], ["Pd", "4c", 0.141, 0.25, 0.8202], ["Pt", "4c", 0.1642, 0.25, 0.4762]], "relaxed_in": "r²SCAN", "before_relaxation": {"source": "a calculated one from the Alexandria database", "space_group": "Pnma", "cell": {"a": 5.016, "b": 4.459, "c": 8.309}, "sites": [["Ti", "4c", 0.1699, 0.25, 0.1427], ["Pd", "4c", 0.145, 0.25, 0.821], ["Pt", "4c", 0.1646, 0.25, 0.478]]}}, "notes_on_the_results": {"notes": ["Started from a learned potential's guess instead, DFT relaxes the crystal into another form, with space group Pnma and 15.16 Å³ per atom, which is 10 meV per atom lower, and which the energy above the hull doesn't count.", "Neighbours in that form: Ti has 5 Pt at 2.65 to 2.75 Å, 5 Pd (2 at 2.72, 2 at 2.74 and 1 at 2.83 Å) and 2 Ti at 3.16 Å [cuboctahedron]. Pd has 5 Ti (2 at 2.72, 2 at 2.74 and 1 at 2.83 Å), 2 Pd at 2.74 Å and 5 Pt (2 at 2.76, 1 at 2.79 and 2 at 2.92 Å) [cuboctahedron]. Pt has 5 Ti at 2.65 to 2.75 Å, 5 Pd (2 at 2.76, 1 at 2.79 and 2 at 2.92 Å) and 2 Pt at 2.94 Å [cuboctahedron].", "The other values and the later notes are of the crystal, and not of that form.", "No lower state came from starting with parallel or opposed spins."]}, "run_times": {"relaxation_and_ground_state": ["The learned potential PET-MAD, first guess at the structure, which DFT may not use (12 atoms): 9 s on 4 vCPUs (Intel Xeon).", "Our DFT code, r²SCAN single point, 17 runs (12 atoms): from 12 s (180 k-points, light settings) to 42 s (180 k-points, spin-polarised, light settings) on 4 vCPUs (AMD EPYC), summing to 7.4 min.", "Our DFT code, r²SCAN single point, 7 runs: from 10 s (12 atoms, 180 k-points, spin-polarised, light settings) to 30 s (24 atoms, 120 k-points, spin-polarised, light settings) on 16 vCPUs (AMD EPYC), summing to 2.4 min.", "Our DFT code, r²SCAN relaxation, 3 runs (12 atoms): from 13 s (216 k-points, 5 steps) to 25 s (448 k-points, 6 steps) on 16 vCPUs (AMD EPYC), summing to 57 s.", "Our DFT code, r²SCAN relaxation (12 atoms, 72 k-points, 5 steps): 20 s on 4 vCPUs (AMD EPYC).", "Our DFT code, r²SCAN single point with band energies (12 atoms, 252 k-points, bands at 240 k-points): 18 s on 16 vCPUs (AMD EPYC).", "Our DFT code, r²SCAN single point with density of states (12 atoms, 108 k-points, 864-point k-mesh for the density of states): 12 s on 16 vCPUs (AMD EPYC).", "Our DFT code, r²SCAN+SOC single point with density of states (12 atoms, 108 k-points, 864-point k-mesh for the density of states): 35 s on 16 vCPUs (AMD EPYC).", "Together these used 1.7 vCPU-hours."]}}